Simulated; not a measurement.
{"formula": "CaCO3", "space_group": "C2/c", "property": "Bader charges", "method": {"name": "r²SCAN, with Bader's analysis of the density", "program": "our DFT code", "known_error": "In our tests on over 100 crystals, our DFT code's and VASP's mean charges of an element differed by 0.01 e in the median, and by about 0.3 e at most, in perchlorates, where our DFT code's match a calculation with all the electrons."}, "notes": ["A Bader charge is not an oxidation state: in a salt it's usually smaller, and in an alloy it also counts how the atoms share the space.", "Our own script averages the atoms' charges, and gives any maximum of the density on a bond between two like atoms of a non-metal or metalloid to those atoms.", "The remaining notes are on the crystal's structure and ground state.", "The gap in r²SCAN is typically 20 to 30% too narrow, by our tests."], "structure": {"cell": {"a": 12.323, "b": 7.181, "c": 9.389, "beta": 115.38}, "sites": [["Ca", "4c", 0.25, 0.25, 0], ["Ca", "8f", 0.0745, 0.2276, 0.4989], ["C", "4e", 0, 0.549, 0.25], ["C", "8f", 0.1907, 0.1026, 0.2658], ["O", "4e", 0, 0.37, 0.25], ["O", "8f", 0.0452, 0.3643, 0.8831], ["O", "8f", 0.1003, 0.0555, 0.1386], ["O", "8f", 0.1984, 0.0601, 0.4032], ["O", "8f", 0.2237, 0.3047, 0.7437]], "relaxed_in": "r²SCAN", "starting_structure": "a calculated one from the Materials Project"}, "values": {"mean_charges_e": {"Ca": 1.67, "C": 2.38, "O": -1.35}, "mean_basin_volumes_Å3": {"Ca": 12.0, "C": 3.0, "O": 15.8}}, "ground_state": {"method": "r²SCAN", "program": "our DFT code", "energy_above_hull_meV_per_atom": 7, "magnetic_order": "none"}, "notes_on_the_results": {"notes": ["The remaining notes are on the crystal's structure and ground state.", "The crystal lies 7 meV per atom above another structure of this formula, a measured one (COD 9000965) in space group R-3c."]}, "run_times": {"this_property": ["Our DFT code, r²SCAN single point with Bader charges (30 atoms, 108 k-points): 15 s on 16 vCPUs (AMD EPYC)."]}}